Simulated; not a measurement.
{"formula": "LiBa2Al(CN2)4", "space_group": "P2_12_12_1", "property": "Bader charges", "method": {"name": "r²SCAN, with Bader's analysis of the density", "program": "our DFT code", "known_error": "In our tests on over 100 crystals, our DFT code's and VASP's mean charges of an element differed by 0.01 e in the median, and by about 0.3 e at most, in perchlorates, where our DFT code's match a calculation with all the electrons."}, "notes": ["Sites are numbered by element in the order of the structure's list, and are given only where an element's atoms differ by 0.05 e or more.", "A Bader charge is not an oxidation state: in a salt it's usually smaller, and in an alloy it also counts how the atoms share the space.", "Our own script averages the atoms' charges, and gives any maximum of the density on a bond between two like atoms of a non-metal or metalloid to those atoms.", "The remaining notes are on the crystal's structure and ground state.", "The gap in r²SCAN is typically 20 to 30% too narrow, by our tests."], "values": {"mean_charges_e": {"Li": 0.89, "Ba": 1.63, "Al": 2.52, "C": 1.74, "N": -1.71}, "charges_of_unlike_sites_e": {"N1": -1.61, "N2": -1.79, "N3": -1.79, "N4": -1.61, "N5": -1.82, "N6": -1.61, "N7": -1.8, "N8": -1.62}, "mean_basin_volumes_Å3": {"Li": 3.3, "Ba": 25.5, "Al": 3.9, "C": 7.0, "N": 19.4}}, "structure": {"cell": {"a": 6.89, "b": 11.814, "c": 11.886}, "sites": [["Li", "4a", 0.034, 0.1261, 0.1696], ["Ba", "4a", 0.2055, 0.8773, 0.4134], ["Ba", "4a", 0.2139, 0.3794, 0.5936], ["Al", "4a", 0.0274, 0.6222, 0.8331], ["C", "4a", 0.1606, 0.4182, 0.8768], ["C", "4a", 0.1597, 0.9236, 0.1107], ["C", "4a", 0.2206, 0.672, 0.6417], ["C", "4a", 0.2344, 0.1802, 0.3645], ["N", "4a", 0.0593, 0.989, 0.0589], ["N", "4a", 0.0744, 0.4978, 0.9246], ["N", "4a", 0.1081, 0.6014, 0.6857], ["N", "4a", 0.1209, 0.1071, 0.3377], ["N", "4a", 0.1459, 0.7471, 0.8958], ["N", "4a", 0.169, 0.2624, 0.0978], ["N", "4a", 0.2378, 0.1438, 0.6656], ["N", "4a", 0.2425, 0.3418, 0.8296]], "relaxed_in": "r²SCAN", "starting_structure": "a calculated one from the Materials Project"}, "ground_state": {"method": "r²SCAN", "program": "our DFT code", "energy_above_hull_meV_per_atom": 0, "magnetic_order": "none"}, "run_times": {"this_property": ["Our DFT code, r²SCAN single point with Bader charges (64 atoms, 54 k-points): 83 s on 16 vCPUs (AMD EPYC)."]}}